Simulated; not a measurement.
{"title": "Diffusion of In through Mo₂C, by Mo vacancies", "series": ["Guests in Mo₂C, on the Mo site", "In in conducting carbides, on a metal's site"], "method": "Plane-wave PAW DFT in our DFT code, in a neutral periodic cell of the ideal crystal, of fixed size, at 0 K, with no zero-point energy or spin–orbit coupling. The learned potential PET-OMat-S 1.0 proposed starting structures, and gives none of the values. r²SCAN relaxed them with quicker settings: a 2×2×2 k-mesh, a smearing of 0.2 eV, coarser grids, larger cores for a host's late metals, and plane waves that fade out around 390 eV. r²SCAN's energies are single points at those structures, on a 6×6×5 mesh (interpolated from a coarser one) with that cutoff at 450 eV and a search for lower electronic and magnetic states, and are extrapolated from a smearing of 0.1 eV to none. PBEsol, RPBE and optB86b-vdW gave single points on the coarse mesh, with spin only where r²SCAN has moments and with those structures stretched to each one's own lattice, and take r²SCAN's correction for the mesh.", "search": "The potential found 52 forms and tried 162 paths between them. r²SCAN then made 27 relaxations, screened the saddles that could matter by single points, and made 28 climbing-image elastic bands, from bent starts. No saddle's vibrations were calculated. The search allows one vacancy, within 5.6 Å of the guest, and at most one host atom on a wrong site, so it leaves out clusters of vacancies. This is diffusion through the perfect lattice, while in a real film grain boundaries are often much faster.", "definitions": "The migration barrier is the highest saddle of the lowest path found on which the guest can travel without end, over the defect's lowest form. The pair has to travel as a whole, so the vacancy must also get round the guest, or leave it and come back. A binding energy is positive where the two attract. The activation energies are the highest saddle over the lone guest on its site, with and without the cost of making the vacancy, and hold at low temperature while few guests are paired. But where a vacancy costs less than the binding energy, most guests on these sites are paired in equilibrium, so the one with equilibrium vacancies counts from the pair, and equals the migration barrier. Clusters aren't allowed for. A guest that prefers another sort of site has to pay that difference too. A removed host atom goes to a reservoir at either of two limits. Each is where the host meets that pure element (body-centred cubic Mo; diamond) or, if that comes first, where the other element's vacancies cost nothing. Each method has its own limits, which are named as in r²SCAN. These are outer bounds, which ignore antisites, the host's other compounds and any that the guest would form. A relaxation volume is by how much the defect would swell the crystal at a fixed shape (which the bulk modulus also assumes), and directions are on the conventional cell's three axes.", "known_errors": "Against measurements, the main method's activation energies with equilibrium vacancies, taken at a pure element's chemical potential or midway between the two and not at these records' narrower limits, were 51% off on average (2.25 eV, and at worst 101% too high, for Mo in MoSi₂) for 10 cases in TiC, ZrC, NbC, NiAl, MoSi₂, TiSi₂, CoSi₂ and TiN, and 9 were too high. That misses our mark for the values. The other functionals erred alike. The cell's size and the search's limits explain a part. The rest, which wasn't tested, is probably that real samples are off stoichiometry, and diffuse by clusters of defects or along boundaries. So diffusion in a real film may be many decades faster. The barrier wasn't checked apart from the other terms. In tests, a final mesh 1.6 times as dense moved 9 barriers by 0.01 eV on average (0.4% of their size, and 0.03 eV at most), and 21 vacancies' formation energies by 0.03 eV on average (1.4% of their size, and 0.13 eV at most). Cells of twice the size moved 14 barriers by 0.09 eV on average (3.0% of their size, and 0.39 eV at most), and 12 vacancies' formation energies by 0.07 eV on average (2.3% of their size, and 0.29 eV at most). VASP in our DFT code's place moved 7 barriers by 0.01 eV on average (0.3% of their size, and 0.02 eV at most), and 4 vacancies' formation energies by 0.01 eV on average (0.3% of their size, and 0.02 eV at most). The search can miss a lower path or form. Of 53 routes that a test searched again, twice as hard and with other potentials, 4 ended with a saddle or a resting form over 0.1 eV lower, and 2 with one that much higher, by up to 23% of the barrier. Binding energies are less sure in proportion. The denser mesh moved 7 of them by 0.03 eV on average (9% of their size, and 0.06 eV at most), and the larger cells moved 10 by 0.04 eV (10%, and 0.14 eV at most).", "host": {"name": "Mo₂C", "structure": "anti-α-PbO₂ type", "space_group": "Pbcn (60)", "r²SCAN lattice constants, Å": [4.725, 6.052, 5.209], "r²SCAN bulk modulus, GPa": 308, "supercell": "144 sites, at least 12.05 Å from their images", "formation energy, eV per atom": {"r²SCAN": -0.17, "PBEsol": -0.2, "RPBE": -0.18, "optB86b-vdW": -0.19}, "r²SCAN mean Bader charges, e": {"Mo": 0.8, "C": -1.61}, "r²SCAN chemical potentials, in eV from the pure elements'": {"Mo-rich": {"Mo": 0.0, "C": -0.51}, "C-rich": {"Mo": -0.25, "C": 0.0}}}, "values": {"migration barrier, eV": {"r²SCAN": 3.09, "PBEsol": 3.26, "RPBE": 3.09, "optB86b-vdW": 3.2}, "vacancy's formation energy, eV": {"against pure Mo": {"r²SCAN": 2.52, "PBEsol": 2.93, "RPBE": 2.46, "optB86b-vdW": 2.77}, "Mo-rich": {"r²SCAN": 2.52, "PBEsol": 2.93, "RPBE": 2.46, "optB86b-vdW": 2.77}, "C-rich": {"r²SCAN": 2.27, "PBEsol": 2.63, "RPBE": 2.19, "optB86b-vdW": 2.49}}, "activation energy with equilibrium vacancies, eV": {"Mo-rich": {"r²SCAN": 4.96, "PBEsol": 5.5, "RPBE": 4.87, "optB86b-vdW": 5.23}, "C-rich": {"r²SCAN": 4.7, "PBEsol": 5.2, "RPBE": 4.6, "optB86b-vdW": 4.95}}, "binding energy of the lowest pair, eV": {"r²SCAN": 0.66, "PBEsol": 0.69, "RPBE": 0.67, "optB86b-vdW": 0.74}, "activation energy at a fixed concentration of vacancies, eV": {"r²SCAN": 2.43, "PBEsol": 2.58, "RPBE": 2.41, "optB86b-vdW": 2.46}, "r²SCAN binding energy of a pair 5.15 Å apart, partly with the quicker settings, eV": 0.0, "the path's highest hop that moves the guest": {"note": "Only converged hops that the travel needs count here, and not any that merely lead to its start, so the printed path can have a higher one.", "in which": "the guest moves 2.56 Å", "its top over the lowest pair, eV": {"r²SCAN": 0.92, "PBEsol": 0.99, "RPBE": 0.93, "optB86b-vdW": 1.03}}, "directions": "That barrier is for travel in all three dimensions.", "agreement": "r²SCAN, PBEsol, RPBE and optB86b-vdW put the migration barrier from 3.09 to 3.26 eV, a spread of 6% of r²SCAN's value."}, "rates": {"about": "Each is log₁₀ of a rate in s⁻¹, as ν exp(−E/kT) with that functional's energy. ν is 3.9 THz, the frequency in a sine-shaped well of the limiting hop's r²SCAN height, length and mass. That leaves out the entropy and the number of equivalent hops, which can add two or more decades, and an error of 0.1 eV is 0.75 decades at 400 °C.", "one pair's passages over the highest saddle": {"100 °C": {"r²SCAN": -29.2, "PBEsol": -31.5, "RPBE": -29.1, "optB86b-vdW": -30.6}, "400 °C": {"r²SCAN": -10.6, "PBEsol": -11.8, "RPBE": -10.5, "optB86b-vdW": -11.4}, "800 °C": {"r²SCAN": -1.9, "PBEsol": -2.7, "RPBE": -1.9, "optB86b-vdW": -2.4}}}, "the lowest form, in r²SCAN": {"form": "The guest lies off the sites, 1.41 Å from the nearest. Empty sites: Mo (1.4 Å from the guest), Mo (1.5 Å from the guest).", "guest's nearest atoms' distances, Å": {"C": [2.64, 2.66, 2.76, 2.78, 2.79, 2.81], "Mo": [2.68, 2.68, 2.73, 2.73, 3.26, 3.28, 3.39, 3.41]}, "guest's Bader charge, e": 0.69, "guest's Bader volume, Å³": 16.0, "guest's moment, μB": 0.0, "relaxation volume, Å³": -0.6, "atoms around the guest (x y z from it, Å)": "C 0.03 -2.29 -1.31; C 0.00 2.31 1.32; Mo -1.18 0.79 2.27; Mo 1.22 -0.77 -2.26; Mo -1.26 2.40 -0.35; Mo 1.29 -2.38 0.37; C -2.32 -0.72 1.32; C -2.35 0.76 -1.27; C 2.35 0.74 -1.30; C 2.39 -0.74 1.28; Mo -1.16 0.75 -2.95; Mo 1.19 -0.73 2.96; Mo -1.21 -2.27 2.22; Mo 1.24 2.28 -2.20"}, "the highest saddle, in r²SCAN": {"on a hop in which": "an atom of Mo moves 2.93 Å", "that atom's nearest atoms' distances, Å": {"C": [2.04, 2.1, 2.47], "Mo": [2.55]}, "guest's nearest atoms' distances, Å": {"C": [2.26, 2.29, 2.3], "Mo": [2.85, 2.88]}, "guest's Bader charge, e": 0.75, "guest's Bader volume, Å³": 14.5, "guest's moment, μB": 0.0, "relaxation volume, Å³": 2.8, "atoms around the guest (x y z from it, Å)": "C -1.31 -0.13 1.84; C 1.11 -1.70 -1.05; C -1.41 1.55 -0.94; Mo 2.26 1.52 0.84; Mo 2.20 -0.05 -1.85; Mo 2.38 -1.69 0.56; Mo -0.23 1.48 2.57; Mo -2.44 -1.53 0.87; Mo -0.18 1.50 -2.65; Mo -0.21 3.05 -0.01; Mo -2.55 1.49 0.83; Mo 1.41 -0.60 2.65; Mo -0.12 -3.07 -0.03; Mo -2.55 0.03 -1.78; Mo -0.15 -1.61 -2.69; C 1.01 -2.86 1.73"}, "path": {"about": "Energies here are r²SCAN's with the quicker settings, over form A, which is the lowest with the final ones. These hops can be repeated without end, and each round advances the guest by 2.36 Å along [1 0 0] on average.", "forms": {"A": {"energy, eV": 0.0, "form": "The guest lies off the sites, 1.41 Å from the nearest. Empty sites: Mo (1.4 Å from the guest), Mo (1.5 Å from the guest)."}, "B": {"energy, eV": 0.22, "form": "The guest lies off the sites, 1.51 Å from the nearest. Empty sites: Mo (1.5 Å from the guest), Mo (1.5 Å from the guest)."}, "C": {"energy, eV": 0.53, "form": "The guest is on a site of Mo, 0.13 Å from its centre. Empty site: Mo (3.0 Å from the guest)."}, "D": {"energy, eV": 0.42, "form": "The guest is on a site of Mo, 0.19 Å from its centre. Empty site: Mo (2.9 Å from the guest)."}, "E": {"energy, eV": 0.56, "form": "The guest is on a site of Mo, 0.16 Å from its centre. Empty site: Mo (4.0 Å from the guest)."}, "F": {"energy, eV": 0.59, "form": "The guest is on a site of Mo, 0.17 Å from its centre. Empty site: Mo (5.4 Å from the guest)."}, "G": {"energy, eV": 0.3, "form": "The guest is on a site of Mo, 0.42 Å from its centre. Empty site: Mo (2.6 Å from the guest)."}, "H": {"energy, eV": 0.6, "form": "The guest is on a site of Mo, 0.11 Å from its centre. Empty site: Mo (2.9 Å from the guest)."}}, "hops": [{"from": "B", "to": "C", "in which": "an atom of Mo moves 2.94 Å and the guest moves 1.4 Å", "top, eV": 2.77}, {"from": "C", "to": "D", "in which": "the guest moves 2.89 Å", "top, eV": 1.2}, {"from": "D", "to": "E", "in which": "an atom of Mo moves 2.93 Å", "top, eV": 3.05}, {"from": "E", "to": "F", "in which": "an atom of Mo moves 2.91 Å", "top, eV": 2.94}, {"from": "F", "to": "G", "in which": "an atom of Mo moves 2.79 Å", "top, eV": 2.77}, {"from": "G", "to": "H", "in which": "the guest moves 2.56 Å", "top, eV": 0.89}, {"from": "H", "to": "D", "in which": "an atom of Mo moves 2.78 Å", "top, eV": 2.93}, {"from": "D", "to": "C", "in which": "the guest moves 2.89 Å", "top, eV": 1.2}, {"from": "C", "to": "B", "in which": "an atom of Mo moves 2.94 Å and the guest moves 1.4 Å", "top, eV": 2.77}]}, "run_times": ["r²SCAN relaxation of the perfect supercell, in our DFT code (144 atoms): 133 s on 16 vCPUs (AMD EPYC).", "r²SCAN single points at the full cutoff, on the fine mesh with a search for lower electronic states, and on the coarse mesh, in our DFT code, 2 runs (143 to 144 atoms): 696 to 727 s each on 32 vCPUs (AMD EPYC).", "single points in PBEsol, RPBE, optB86b-vdW, in our DFT code, 2 runs (143 to 144 atoms): 348 to 395 s each on 8 vCPUs (AMD EPYC).", "relaxations of a reference crystal or molecule in each functional, in our DFT code, 8 runs (1 to 12 atoms): 5 to 66 s each on 8 vCPUs (AMD EPYC, Intel Xeon).", "a search for forms and paths with the learned potential PET-OMat-S 1.0, which only proposes structures (143 atoms): 1,503 s on 8 vCPUs (AMD EPYC).", "a stretch of the search for the lowest path, which is many r²SCAN relaxations and elastic bands, in our DFT code (143 atoms): 920 s on one H100.", "r²SCAN single points at the full cutoff, on the fine mesh with a search for lower electronic states, and on the coarse mesh, in our DFT code, 10 runs (143 to 144 atoms): 42 to 75 s each on one H100.", "single points in PBEsol, RPBE, optB86b-vdW, in our DFT code, 2 runs (143 to 144 atoms): 14 to 86 s each on one H100.", "a search for single sites' forms with the learned potential PET-OMat-S 1.0, which only proposes structures, 2 runs (143 to 144 atoms): 52 to 343 s each on 4 vCPUs (AMD EPYC, Intel Xeon).", "r²SCAN relaxations of one site, in our DFT code, 2 runs (143 to 144 atoms): 188 to 1,645 s each on 8 vCPUs (AMD EPYC, AMD EPYC 9755)."]}